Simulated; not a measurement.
{"formula": "CrNbF6", "space_group": "I4/mmm", "property": "Bader charges", "method": {"name": "r²SCAN+U (U = 1 eV on Cr), with Bader's analysis of the density", "program": "our DFT code", "known_error": "In our tests on over 100 crystals, our DFT code's and VASP's mean charges of an element differed by 0.01 e in the median, and by about 0.3 e at most, in perchlorates, where our DFT code's match a calculation with all the electrons."}, "notes": ["A Bader charge is not an oxidation state: in a salt it's usually smaller, and in an alloy it also counts how the atoms share the space.", "Our own script averages the atoms' charges, and gives any maximum of the density on a bond between two like atoms of a non-metal or metalloid to those atoms.", "The remaining notes are on the crystal's structure and ground state.", "A real form can lie above another if it is made at high pressure or temperature. DFT can also misrank two forms, as r²SCAN puts rutile above anatase, and hcp Co above bcc.", "r²SCAN+U can choose the wrong magnetic order, or give one to a crystal that really has none."], "caution": "The crystal's structure or ground state is in some doubt; see the notes after the results.", "structure": {"cell": {"a": 5.659, "c": 8.59}, "sites": [["Cr", "2a", 0, 0, 0], ["Nb", "2b", 0, 0, 0.5], ["F", "4e", 0, 0, 0.2774], ["F", "8h", 0.2474, 0.2474, 0]], "relaxed_in": "r²SCAN+U (U = 1 eV on Cr)", "starting_structure": "a calculated one from the Materials Project"}, "values": {"mean_charges_e": {"Cr": 1.67, "Nb": 2.75, "F": -0.74}, "mean_basin_volumes_Å3": {"Cr": 10.7, "Nb": 10.5, "F": 16.4}}, "ground_state": {"method": "r²SCAN+U", "program": "our DFT code", "energy_above_hull_meV_per_atom": 41, "magnetic_order": "antiferromagnetic"}, "notes_on_the_results": {"notes": ["The basins leave out 13% of the cell, where the density is under 0.001 electrons per bohr³.", "The remaining notes are on the crystal's structure and ground state.", "Another structure of this formula, one built by analogy with a form of NbVF₆, in space group P-1, lies 9 meV per atom below the crystal.", "The crystal has moments on Nb, which has no U, and in our tests on such compounds the gap in r²SCAN+U was typically a third of HSE06's."]}, "run_times": {"this_property": ["Our DFT code, r²SCAN+U single point with Bader charges (16 atoms, 150 k-points, spin-polarised): 24 s on 4 vCPUs (AMD EPYC)."]}}